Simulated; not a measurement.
{"formula": "CuGaS2", "space_group": "I-42d", "property": "the electronic and static permittivities, Born charges and optical vibrations at Γ", "method": {"name": "the dielectric response, starting from the crystal as relaxed in r²SCAN+rVV10", "program": "our DFT code", "run_in": "r²SCAN+rVV10", "as_run": ["Our DFT code calculated the response to a field by perturbation theory in r²SCAN, and the vibrations at Γ from displacements in r²SCAN+rVV10, for the relaxed crystal."], "by_quantity": ["birefringence: r²SCAN, of the electrons alone, at long wavelengths; in size", "electronic permittivity: r²SCAN", "refractive index: r²SCAN, of the electrons alone, at long wavelengths"], "in_general": "Perturbation theory gives the electronic permittivity and, except in most magnets, the Born charges. Where it can't take the ground state's functional, another stands in. Harmonic vibrations give the ions' part. Against measurements, r²SCAN's electronic permittivity was typically 5% off (HSE06's 2%), at worst 31% high or 66% low, and the top frequency 3%. Across 120 crystals, r²SCAN's static permittivity was typically 4% off below 20, and 21% above. Our DFT code gives the electrons' response and force constants. A repeat uses VASP. Our own scripts take slopes where runs give only forces or Berry phases, impose symmetry and sum rules, find the modes, and apply Gonze and Lee's formulas.", "caveats": ["In our tests r²SCAN's ε∞ was 7% above measurement in GaAs, but 29% in Cu₂O, whose band edge has d states."]}, "notes": ["Our DFT code calculated the response to a field by perturbation theory in r²SCAN, and the vibrations at Γ from displacements in r²SCAN+rVV10, for the relaxed crystal."], "caution": "Some of these results are doubtful; see the notes after them.", "structure": {"cell": {"a": 5.298, "c": 10.475}, "sites": [["Cu", "4a", 0, 0, 0], ["Ga", "4b", 0, 0, 0.5], ["S", "8d", 0.2494, 0.25, 0.125]], "relaxed_in": "r²SCAN+rVV10", "starting_structure": "a measured one from the Crystallography Open Database"}, "values": {"electronic_permittivity": "7.41 (in r²SCAN)", "static_permittivity": 9.7, "refractive_index": "2.722 (in r²SCAN)", "birefringence": "0.009 (in r²SCAN)", "lowest_optical_vibration_at_Γ_in_cm⁻¹": 83, "highest_vibration_at_Γ_without_the_longitudinal_shift_in_cm⁻¹": 367, "highest_vibration_at_Γ_with_the_longitudinal_shift_in_cm⁻¹": 395}, "notes_on_the_results": {"notes": ["Electronic permittivity ε∞, with the ions held: 7.43 in the plane of a and b and 7.38 along c, with a mean of 7.41. Well below the gap and above the vibrations, the mean gives a refractive index of 2.722, and the birefringence is 0.009, with the lower index for a field along c. In r²SCAN, whose gaps are usually too narrow, the least direct gap is only 1.28 eV, so the index and the figures that follow from it may be too large. In our tests r²SCAN's ε∞ was 7% above measurement in GaAs, but 29% in Cu₂O, whose band edge has d states.", "Born charges in e, as means over directions: Cu +0.62, Ga +2.75, S −1.68 (principal values −2.58, −1.45 and −1.02).", "Static permittivity, with the ions free and the cell held: 9.43 in the plane of a and b and 10.1 along c, with a mean of 9.66. Of the 2.25 that the ions add to the mean, 0.69 comes from the vibration at 333 cm⁻¹ (kinetic energy 68% S and 30% Ga), 0.48 from that at 262 cm⁻¹ (73% S and 17% Cu) and 0.45 from that at 275 cm⁻¹ (78% S and 16% Cu). The lowest vibration that adds 0.1 or more is at 102 cm⁻¹ (50% Cu, 38% Ga and 11% S), and adds 0.10. The polar vibrations' mean frequency, weighted by what each adds and taken over inverse squares, is 260 cm⁻¹.", "Optical vibrations at Γ, without the longitudinal shift, in cm⁻¹: 83* (×2), 102*, 108, 121* (×2), 172* (×2), 200, 262*, 275* (×2), 303, 316, 333* (×2), 355, 359* (×2), 361, 367*. Those marked * are infrared-active. The lowest one's kinetic energy is 74% Cu, 16% S and 10% Ga, and the highest one's 83% S and 16% Ga. With the field that a long polar wave brings, the highest frequency in any direction is 395 cm⁻¹, and that vibration's kinetic energy is 77% S and 23% Ga."], "on_the_method": {"caveats": ["In r²SCAN, whose gaps are usually too narrow, the least direct gap is only 1.28 eV, so the index and the figures that follow from it may be too large."]}}, "run_times": {"this_calculation": ["Our DFT code, r²SCAN+rVV10 finite-difference Γ-point phonons with their ground state (8 atoms, 147 k-points): 6.2 min on 16 vCPUs (Intel Xeon).", "Our DFT code, r²SCAN DFPT permittivity and Born charges with their ground state (8 atoms, 147 k-points, 960-point k-mesh for the field's response in a reduced basis): 5.2 min on 16 vCPUs (Intel Xeon).", "Together these used 3.1 vCPU-hours."]}}